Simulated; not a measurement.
{"formula": "Y2Te3", "space_group": "C2/c", "property": "refractive index and optical absorption", "method": {"name": "r²SCAN+rVV10 by independent particles, moved to HSE06's gap, without excitons, local fields, phonons or spin–orbit coupling", "program": "dft", "known_error": "In our tests on 54 crystals with direct gaps over 1.2 eV, it missed the refractive index measured below the gap by 3% on average, while Abbe numbers were about a quarter too high, and absorption near the edge was often only half the measured."}, "notes": ["If p, d or f levels of Te form a band edge, spin–orbit coupling mixes them, which can brighten a weak or forbidden transition, though not one that parity forbids, and can shrink the spread between polarisations.", "The onsets share the error of HSE06's gap. In our tests on 150 semiconductors to which it gave 1 to 4 eV, HSE06 missed the measured gap by 0.3 eV on average, and was up to about 1 eV too narrow in ionic ones.", "Coordinates of k are in the reciprocal axes of the conventional cell.", "The remaining notes are on the crystal's structure and ground state.", "Without spin–orbit coupling, a narrow gap in r²SCAN+rVV10 of a compound of Sb, Te, Hg or Tl can be too wide as well as too narrow.", "With spin–orbit coupling a gap in r²SCAN+rVV10 is usually too narrow, so it needn't be nearer the real one than the gap without."], "caution": "Some of these results are doubtful; see the notes after them.", "values": {"refractive_index_at_long_wavelengths": 2.91, "electronic_permittivity": 8.48, "refractive_index_at_589_nm": 3.71, "refractive_index_at_589_nm_by_polarisation": {"at 28° from a": 3.63, "along b": 3.7, "at 47° from c": 3.8}, "birefringence_at_long_wavelengths": 0.042, "birefringence_at_589_nm": 0.174, "abbe_number": null, "onset_of_direct_absorption_at_1_per_μm_eV": 1.82, "onset_above_band_gap_eV": 0.67, "onset_of_direct_absorption_at_10_per_μm_eV": 2.3, "direct_absorption_at_589_nm_per_μm": 2.0, "efficiency_of_an_ideal_solar_cell_0.5_μm_thick_by_direct_absorption_percent": 15.3}, "structure": {"cell": {"a": 7.557, "b": 12.983, "c": 7.489, "beta": 109.49}, "sites": [["Y", "4e", 0, 0.2482, 0.25], ["Y", "4e", 0, 0.5853, 0.25], ["Te", "4c", 0.25, 0.25, 0], ["Te", "8f", 0.2464, 0.4162, 0.4998]], "relaxed_in": "r²SCAN+rVV10", "starting_structure": "a calculated one from the Alexandria database"}, "ground_state": {"method": "r²SCAN+rVV10", "program": "dft", "energy_above_hull_meV_per_atom": 31, "magnetic_order": "none"}, "notes_on_the_results": {"notes": ["Every transition is moved up by 0.32 eV, which makes the least direct gap 1.34 eV, as in HSE06. The band gap in HSE06 is 1.14 eV, and without phonons nothing is absorbed between the two.", "The transition across r²SCAN+rVV10's least direct gap, at the zone-boundary point k = (0, 1, 0), is forbidden or nearly so: its Kane energy 2|p|²/m is under 0.01 eV. The first transition at that point whose mean Kane energy is 1 eV or more lies 0.89 eV higher.", "Direct absorption that is under 1 per μm, but can still matter in a thick piece, begins at the least direct gap of 1.34 eV.", "Some polarisation reaches 1 per μm at 1.65 eV, and at 2.04 eV all of them do, a spread of 0.39 eV. The first polarisation lies at 31° from a and the last at 35° from c, 75° apart.", "Up to 8 eV, the mean ε₂, smoothed by 0.1 eV, has a peak of 11 at 2.6 eV.", "Light of 589 nm lies above the direct gap, so the index there is the real part of a complex one, which we haven't tested and which can change fast with the wavelength. The mean index rises by 0.4230 from 656 to 486 nm, for an Abbe number of 6.4, which doesn't count, since the crystal absorbs at or near those wavelengths.", "Sunlight (AM1.5G) offers 42.8 mA/cm² above the band gap of 1.14 eV, of which a film 500 nm thick on a mirror, with no reflection at its front, absorbs 20.1 by direct transitions. With only the radiative loss of a perfect absorber with that gap, a film's efficiency would be 15.3%.", "Spin–orbit coupling, which is left out, narrows the band gap by 0.31 eV, but hardly changes the least direct one. A solar cell's efficiency could be far from this one.", "The remaining notes are on the crystal's structure and ground state.", "The crystal lies 31 meV per atom above another structure of this formula, one from the Materials Project in space group Fddd."]}, "run_times": {"this_property": ["HSE06 single point with band energies (10 atoms, 48 k-points, bands at 4 k-points): 46 s on 16 vCPUs (Intel Xeon).", "r²SCAN+rVV10 single point with independent-particle optics (10 atoms, 96 k-points, 24-point k-mesh for the optics, 150 bands, k·p interpolation between the k-points): 89 s on 4 vCPUs (Intel Xeon).", "r²SCAN+rVV10 single point with independent-particle optics (10 atoms, 96 k-points, 1 k-point for the optics, 38 empty bands): 49 s on 4 vCPUs (Intel Xeon).", "Together these used 21 vCPU-minutes."]}}